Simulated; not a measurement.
{"formula": "Ag2GaAlS4", "space_group": "I-4", "property": "point defect", "of": {"defect": "Al on Ga's site"}, "method": {"name": "HSE06 supercell at one k-point, with the atoms held where r²SCAN left them after a search in PBEsol, and corrected for its size", "program": "VASP 6.6.1, with our DFT code for the band gap and the permittivities, and pydefect 0.10.1 for the correction", "known_error": "This sort of defect wasn't checked systematically, but donors' levels deeper than 0.1 eV were 0.3 eV from measured ones on average, and anion vacancies' 0.5 eV."}, "notes": ["Charges from +2 to −2 were calculated, in a supercell of 48 atoms whose images lie 10.5 Å apart. There, at one mean-value k-point, away from Γ, VASP relaxed 14 defect structures with PBEsol, and then, with r²SCAN, the best at each charge that the defect held. A relaxation stops, often at its first step in the second functional, once it is predicted to gain under 4 meV more in the first or 8 meV in the second, and that gain is counted. One that runs out of steps may have up to 50 meV left. The size correction (after Kumagai and Oba) uses a static permittivity of 8.2 to 8.3 by axis.", "VASP then ran HSE06 on one of the defect's structures and on the perfect cell, with the atoms held. Those are the states that were stable in r²SCAN or might become so, and the hybrid hasn't tested any other charge. The valence-band top is the perfect cell's highest level, moved by r²SCAN's step from its k-point to the true top, and the gap of 2.7 eV is HSE06's by our DFT code.", "An electron that might trap itself beside it wasn't sought. Only the nearest neighbours are listed, so longer bonds may be left out.", "The remaining notes are on the crystal's structure and ground state.", "r²SCAN puts Cu's and Ag's filled d levels too high, so such a compound's gap is typically 0.6 to 1.1 eV too narrow, and can close."], "caution": "Some of these results are doubtful; see the notes after them.", "values": {"host_band_gap_eV": 2.71, "stable_charges": [0], "transition_levels": []}, "structure": {"cell": {"a": 5.745, "c": 10.36}, "sites": [["Ag", "2a", 0, 0, 0], ["Ag", "2c", 0, 0.5, 0.25], ["Ga", "2b", 0, 0, 0.5], ["Al", "2d", 0, 0.5, 0.75], ["S", "8g", 0.2078, 0.2514, 0.6262]], "relaxed_in": "r²SCAN", "starting_structure": "a calculated one from the Open Quantum Materials Database"}, "ground_state": {"method": "r²SCAN", "program": "our DFT code", "energy_above_hull_meV_per_atom": 1, "magnetic_order": "none"}, "notes_on_the_results": {"notes": ["The defect is neutral at every Fermi level, with no level found in the gap. No positive state was found to be stable in the gap. No negative state was found to be stable in the gap.", "Counting from the valence-band top, the study from r²SCAN's energies, in the same gap, has no level in the gap.", "At a charge of 0, it has 4 S at 2.25 Å, where Ga had 4 S at 2.28 Å.", "HSE06 often makes so wide a gap too narrow, by a few tenths of an eV or, in the widest, by over 2 eV, so levels may lie further from one edge or both than is given, and one just inside the true gap may be missed."]}, "run_times": {"this_property": ["Our DFT code, r²SCAN single point (8 atoms, 4×4×4 k-mesh): 5 s on 4 vCPUs (Intel Xeon 6975P-C).", "Our DFT code, HSE06 single point with band energies (8 atoms, 4×4×4 k-mesh, bands at 2 k-points): 46 s on 16 vCPUs (AMD EPYC).", "Our DFT code, r²SCAN single point with band energies (8 atoms, 5×5×5 k-mesh, bands at 4 k-points): 10 s on 4 vCPUs (AMD EPYC).", "Our DFT code, r²SCAN DFPT Γ-point phonons, permittivity and Born charges with their ground state (8 atoms, 5×5×5 k-mesh, further k-points of its own for the field's response): 37 s on 16 vCPUs (AMD EPYC).", "pydefect, finite-size charge corrections, 14 runs: 1 to 3 s each on 4 vCPUs, summing to 27 s.", "Its runs, timed or not, include those on the perfect crystal, and the semilocal search for the defect's structures."]}}